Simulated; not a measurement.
{"formula": "Sr2(VO)3(SeO3)5", "space_group": "Pnma", "property": "a calculation that gave no result", "of": "relaxed structure and ground state", "method": {"name": "vdW-DF3-opt2", "program": "VASP 6.6.1", "in_general": "The crystal is relaxed with density functional theory in VASP, a plane-wave PAW code, using vdW-DF3-opt2, a nonlocal van der Waals functional, with spin. DFT starts from a learned potential's guess (PET-MAD or PET-OMat) where that lies near the starting structure, and from the starting structure too where the guess goes far. A few collinear magnetic orders are tried wherever a moment survives, and the relaxation keeps the starting symmetry unless such an order lowers it. All this is at 0 K, for perfectly ordered crystals, without zero-point energy, spin–orbit coupling or a Hubbard U. VASP gives the energies, forces and stresses, and our own optimiser moves the atoms and the cell, with the stress corrected for the finite cutoff."}, "notes": ["Its times may leave out other runs that it had begun."], "structure": {"relaxed_in": null, "starting_structure": "a measured one from the Crystallography Open Database", "before_relaxation": {"space_group": "Pnma", "cell": {"a": 16.921, "b": 10.644, "c": 9.059}, "sites": [["Sr", "4c", 0.191, 0.25, 0.1143], ["Sr", "4c", 0.2824, 0.25, 0.6449], ["V", "4c", 0.4794, 0.25, 0.5207], ["V", "8d", 0.1593, 0.5076, 0.4694], ["Se", "4c", 0.0628, 0.25, 0.6036], ["Se", "8d", 0.0471, 0.0187, 0.1825], ["Se", "8d", 0.1854, 0.5195, 0.8214], ["O", "4c", 0.044, 0.25, 0.7813], ["O", "4c", 0.4323, 0.25, 0.368], ["O", "8d", 0.0604, 0.1154, 0.0331], ["O", "8d", 0.0889, 0.6065, 0.4646], ["O", "8d", 0.0898, 0.6157, 0.1191], ["O", "8d", 0.1215, 0.0827, 0.2831], ["O", "8d", 0.1302, 0.1305, 0.6005], ["O", "8d", 0.2172, 0.5653, 0.6505], ["O", "8d", 0.2394, 0.6199, 0.9219], ["O", "8d", 0.2482, 0.1059, 0.8604]]}}, "notes_on_the_results": {"notes": ["It was stopped before it finished."]}, "run_times": {"this_calculation": ["The learned potential PET-OMat, first guess at the structure, which DFT may not use (112 atoms): 34 s on 4 vCPUs (AMD EPYC).", "VASP, vdW-DF3-opt2 single point, 11 runs (112 atoms): from 25 min (8 k-points, light settings) to 5.9 h (32 k-points, spin-polarised) on 32 vCPUs, summing to 17 h.", "The learned potential PET-OMat, finite-difference Hessian to precondition DFT's relaxation (112 atoms): 45 s on 4 vCPUs (AMD EPYC).", "VASP, vdW-DF3-opt2 relaxation (112 atoms, 8 k-points, spin-polarised, 8 steps): 8.8 h on 32 vCPUs (AMD EPYC).", "VASP, vdW-DF3-opt2 single point with band energies, unfinished (112 atoms, 18 k-points, spin-polarised): 10 h on 32 vCPUs (AMD EPYC).", "Together these used 1139 vCPU-hours."]}}